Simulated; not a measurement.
{"formula": "Ta2Co2InSb", "space_group": "I-42d", "property": "electric field gradients and quadrupole couplings", "method": {"name": "r²SCAN", "program": "dft", "known_error": "In our tests on 74 crystals, 83 quadrupole couplings of various elements lay typically 10% from the measured ones, and within 25% four times in five, though small ones can be far off."}, "notes": ["The gradients are for atoms at rest. Vzz is the tensor's principal value of largest size. A coupling is the size of eQVzz/h, for the isotope's tabulated quadrupole moment Q (Stone, IAEA, INDC(NDS)-0833, 2021).", "Spin–orbit coupling is left out, which can move the gradients at and beside Ta, In and Sb. In our tests it moved some heavy elements' by next to nothing, and Bi's in Bi₂Se₃ by over half.", "The remaining notes are on the crystal's structure and ground state.", "r²SCAN puts the magnetic metals Cr, Fe and Co too low in energy beside many of their compounds, so one that has been made can seem unstable, most of all where that element is among its competing phases.", "In an intermetallic compound, boride, carbide or silicide of a transition metal, the gap in r²SCAN can be too wide as well as too narrow."], "caution": "Some of these results are doubtful; see the notes after them.", "structure": {"cell": {"a": 5.913, "c": 11.835}, "sites": [["Ta", "8c", 0, 0, 0.2469], ["Co", "8d", 0.2622, 0.25, 0.125], ["In", "4a", 0, 0, 0], ["Sb", "4b", 0, 0, 0.5]], "relaxed_in": "r²SCAN", "starting_structure": "a calculated one from the Open Quantum Materials Database"}, "values": {"sites": {"Ta": {"Vzz_1e21_V_per_m2": 4.96, "asymmetry": 0.88, "isotope": "181Ta", "quadrupole_coupling_size_MHz": 380, "highest_NQR_line_MHz": 74.7}, "Co": {"Vzz_1e21_V_per_m2": 1.69, "asymmetry": 0.82, "isotope": "59Co", "quadrupole_coupling_size_MHz": 17.1, "highest_NQR_line_MHz": 3.41}, "In": {"Vzz_1e21_V_per_m2": -0.99, "asymmetry": 0.0, "isotope": "115In", "quadrupole_coupling_size_MHz": 18.4, "highest_NQR_line_MHz": 3.07}, "Sb": {"Vzz_1e21_V_per_m2": 1.49, "asymmetry": 0.0, "Vzz_axis": "along c", "isotope": "121Sb", "quadrupole_coupling_size_MHz": 19.5, "highest_NQR_line_MHz": 5.86}}}, "ground_state": {"method": "r²SCAN", "program": "dft", "energy_above_hull_meV_per_atom": 17, "magnetic_order": "none"}, "notes_on_the_results": {"notes": ["By Löwdin's projections, Sb's p orbital along the axis of Vzz holds 1.21 electrons, and the two across it 1.21 each on average. These counts move charge from anions to cations, so they compare only between sites with like neighbours, and to about 0.03 electron. In our tests an imbalance of under 0.2 electron followed the gradient poorly.", "Where the asymmetry is near 1, Vzz's sign and axis say little."]}, "run_times": {"this_property": ["r²SCAN single point with electric field gradients (12 atoms, 200 k-points): 20 s on 4 vCPUs (AMD EPYC).", "r²SCAN single point (12 atoms, 200 k-points): 29 s on 4 vCPUs (AMD EPYC).", "Together these used 3.3 vCPU-minutes."]}}